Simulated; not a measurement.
{"formula": "Zr4Co3In16", "space_group": "P4/mmm", "property": "plasma frequency and Fermi velocity", "method": {"name": "r²SCAN", "program": "The DFT code and BoltzTraP2 26.3.1", "known_error": "In our tests on 28 metals, its plasma frequencies missed the measured ones by 13% in the median and were mostly too high, most of all in the magnets Fe and FeSn, at 1.7 and 2.6 times the measured."}, "notes": ["BoltzTraP2 interpolated the bands from 1920 irreducible k-points. The sums over the Fermi surface are at 300 K, without spin–orbit coupling. The plasma frequency is Drude's, unscreened. All electrons are taken to have one mean free path λ, which isn't calculated. Correlations that make electrons heavier are left out.", "The remaining notes are on the crystal's structure and ground state.", "r²SCAN puts the magnetic metals Cr, Fe and Co too low in energy beside many of their compounds, so one that has been made can seem unstable, most of all where that element is among its competing phases."], "values": {"plasma_frequency_eV": 3.04, "rms_fermi_velocity_1e5_m_per_s": 4.25, "resistivity_times_mean_free_path_1e-16_ohm_m2": 23.7, "lowest_plasma_frequency_eV": 2.41, "highest_plasma_frequency_eV": 3.31, "resistivity_times_mean_free_path_along_best_axis_1e-16_ohm_m2": 20.5, "resistivity_times_mean_free_path_along_worst_axis_1e-16_ohm_m2": 34.7}, "structure": {"cell": {"a": 6.386, "c": 11.832}, "sites": [["Zr", "4i", 0, 0.5, 0.1963], ["Co", "1a", 0, 0, 0], ["Co", "2e", 0, 0.5, 0.5], ["In", "2g", 0, 0, 0.2088], ["In", "2h", 0.5, 0.5, 0.1958], ["In", "4j", 0.2707, 0.2707, 0], ["In", "8r", 0.2516, 0.2516, 0.3791]], "relaxed_in": "r²SCAN", "starting_structure": "a guess, made by putting other elements into a known structure and scaling its cell"}, "ground_state": {"method": "r²SCAN", "program": "dft", "energy_above_hull_meV_per_atom": 124, "magnetic_order": "none"}, "notes_on_the_results": {"notes": ["The plasma frequency is 3.31 eV in the ab plane and 2.41 along c, with a root mean square of 3.04. On their own k-mesh, these sums have 0.41 states per eV and atom at the Fermi level.", "The resistivity times λ is 20.5 × 10⁻¹⁶ Ω m² in the ab plane and 34.7 along c, with a harmonic mean of 23.7."]}, "run_times": {"this_property": ["r²SCAN single point with band energies, 12 runs (23 atoms, 100 k-points): from 32 s (bands at 24 k-points) to 3.4 min (bands at 960 k-points) on 16 vCPUs (Intel Xeon), summing to 23 min.", "BoltzTraP2, band interpolation and Boltzmann transport, 6 runs (23 atoms, 10 bands): from 2 s (24 irreducible k-points) to 29 s (1,920 irreducible k-points) on 4 vCPUs, summing to 45 s.", "Together these used 6.2 vCPU-hours."]}}